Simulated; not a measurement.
{"property": "XPS core-level shifts at a defect", "host": "cubic BN", "formula": "BN", "space_group": "F-43m", "defect": "Mg on a site of B next to Si on a site of B", "symbol": "Mg_B–Si_B(0)", "charge": 0, "series": ["Core-level shifts of Mg in cubic BN", "Core-level shifts of Si in cubic BN", "Core-level shifts of the host's atoms around a guest on a site of B next to Si on a site of B in cubic BN"], "method": "Every value is calculated by DFT, and not measured, in the plane-wave PAW program VASP 6.6.1. The cell has 216 sites, on a lattice from r²SCAN in our DFT code, with one mean-value k-point, a cutoff of 410 eV and the PAW files B_GW, Mg_GW, N and Si_GW. The start is the lowest state of this charge in an earlier search of many sites, shapes and spins, in r²SCAN and HSE06. Its relaxation is in the meta-GGA r²SCAN, as a closed shell. That state's bonds, charges and core levels are used to choose at most three atoms, within 5.5 Å of the defect. On that structure, r²SCAN, the screened hybrid HSE06 and the GGA PBEsol give each one's binding energy as the difference of two total energies (ΔSCF), without and with a whole core hole. Its electron leaves the cell, the valence electrons relax, and the atoms and the other core electrons are held. The hole has no spin, and there is no spin–orbit coupling. Such an energy holds a constant of the PAW file, so only its shift is given, from a reference in the same supercell. Our own code aligns each cell with the perfect one by its far atoms' core levels, and takes out the potential of a charged defect's images, as Kumagai and Oba's point charges (Phys. Rev. B 89, 195205) in the crystal's calculated static permittivity. Bader charges are from critic2, with the smooth valence density summed in the whole density's basins, so they can differ from all-electron ones. The warm-ups start from neutral atoms' density, which in a charged cell draws a harmless warning from VASP's mixer (BRMIX).", "definitions": "A positive shift is to a higher binding energy. It's that between two peaks of one sample, with one Fermi level, in the limit of few defects. A defect that moves the Fermi level also moves all the peaks together, which isn't counted. A charged defect's own potential is counted, with no screening by free carriers or by a nearby defect of the other sign. The initial-state part is from the Kohn–Sham core level in the ground state, and the screening part is the rest, which is negative where the electrons screen the hole better than at the reference. The final state is the one that an SCF with a closed shell reached, and there are no satellites, widths or intensities. Few atoms lie beside a dilute defect, so a shift doesn't show that its peak could be seen. A small v is a vacancy.", "lab_check": "This method missed its lab check, whose mark was a mean miss of 25%. On 36 shifts of a host's atom with one or two known bonds changed, r²SCAN's mean miss was 0.63 eV, or 56% of the measured shifts' mean size (59% in HSE06 and 52% in PBEsol). Of the 34 that were measured at 0.3 eV or more, it gave 33 the right sign and 1 almost no shift, but it gave the smaller shift of Si–H in silicon the wrong sign. All are lines of O, C, Si, Ge or As, so no metal's line was checked, and none was measured at a lone defect in a bulk crystal. They are of the same bond at a surface, at an interface or in a film, where its strain, screening and charge differ. Our shift was too large in 13 of the 14 where our defect was charged (mostly O–H), and too small in 15 of the 22 where it was neutral. On 6 shifts between two forms of a guest, mostly in heavily doped or implanted samples, r²SCAN's mean miss was 2.55 eV (89%), with every sign right. Most of that miss is from two shifts in SiO₂ between forms of opposite charge, which it made about 2.5 times too large.", "known_error": "In our tests in r²SCAN, a cell about twice as large moved 35 shifts at 16 charged defects by a mean 0.02 eV (1.5% of their mean size) and at most 0.08, and 12 shifts at 6 neutral ones by a mean 0.04 eV (6%) and at most 0.15, at a deep defect in silicon. A cutoff of 600 eV with harder PAW files for the light elements moved 20 shifts by a mean 0.01 eV (0.7%). Like atoms' core levels in the perfect cells differ by up to 0.04 eV, and mostly by under 0.01, so a shift of under 0.1 eV means little. Searching 61 defects again, with three times the random moves, found a lower state at 7 of their 183 stable charges (4%).", "notes": ["In our test on one pair of gas molecules, the frozen core of this PAW file for Mg made the Mg 2p shift 13% larger than all-electron ΔSCF's in PySCF.", "In our tests on a few gas molecules, the frozen core of this PAW file for Si made Si 2p shifts about 10% larger than all-electron ΔSCF's in PySCF with bonds to F or Cl, and about 20% with bonds to O."], "lines": [{"line": "Mg 2p", "atom": "Mg1", "which": "the defect's own Mg", "neighbours_in_r²SCAN": "4 N at 1.80 to 1.85 Å", "Bader_charge_in_r²SCAN_e": 1.55, "against": "the line of Mg_B(-1) in the same crystal", "shift_eV": {"r²SCAN": 0.83, "HSE06": 0.84, "PBEsol": 0.82}, "agreement_between_methods": "The three methods agree on the sign. They span 0.02 eV, or 2% of their mean size.", "parts_in_r²SCAN_eV": {"initial_state": 0.83, "screening": 0.0}, "alignment_and_images_included_in_r²SCAN_eV": 0.62, "reference_sites_in_r²SCAN": [{"neighbours": "4 N at 1.82 Å", "Bader_charge_e": 1.55}]}, {"line": "Si 2p", "atom": "Si2", "which": "the defect's own Si", "neighbours_in_r²SCAN": "4 N at 1.64 to 1.69 Å", "Bader_charge_in_r²SCAN_e": 3.08, "against": "the line of Si_B(+1) in the same crystal", "shift_eV": {"r²SCAN": -0.82, "HSE06": -0.82, "PBEsol": -0.82}, "agreement_between_methods": "The three methods agree on the sign. They span 0.00 eV, or 0% of their mean size.", "parts_in_r²SCAN_eV": {"initial_state": -0.83, "screening": 0.01}, "alignment_and_images_included_in_r²SCAN_eV": -0.48, "reference_sites_in_r²SCAN": [{"neighbours": "4 N at 1.68 Å", "Bader_charge_e": 3.08}]}, {"line": "N 1s", "atom": "N3", "which": "the N whose bonds the defect changes most, or one of several such, which is on or near a site of its own, 1.6 Å from the nearest part of the defect", "neighbours_in_r²SCAN": "2 B at 1.51 Å, 1 Si at 1.64 Å and 1 Mg at 1.85 Å", "Bader_charge_in_r²SCAN_e": -2.27, "against": "the line of N in the perfect crystal", "shift_eV": {"r²SCAN": -0.82, "HSE06": -0.87, "PBEsol": -0.85}, "agreement_between_methods": "The three methods agree on the sign. They span 0.05 eV, or 6% of their mean size.", "parts_in_r²SCAN_eV": {"initial_state": -1.06, "screening": 0.24}, "alignment_and_images_included_in_r²SCAN_eV": 0.13, "reference_sites_in_r²SCAN": [{"neighbours": "4 B at 1.56 Å", "Bader_charge_e": -2.19}]}], "structure_in_r²SCAN": {"shape": "One Mg lies on a 4-fold site of B, with 4 N at 1.80 to 1.85 Å. One Si lies on a 4-fold site of B, with 4 N at 1.64 to 1.69 Å. Those two atoms are 2.66 Å apart.", "largest_force_eV_per_Å": 0.02, "triplet_above_the_closed_shell_at_this_structure_and_k_point_eV": 5.31, "nearest_and_most_shifted_atoms": {"columns": "atom, x, y and z (Å from the defect's middle), Bader charge (e), and initial-state shift (eV; B 1s, Mg 2p, N 1s and Si 2p) from its own site in the perfect crystal, or for one of the defect's own atoms from its reference", "rows": ["Mg1 -0.942 0.942 0.017 +1.55 +0.83", "Si2 0.942 -0.942 -0.017 +3.08 -0.83", "N3 0.087 -0.087 -1.122 -2.27 -1.06", "N4 1.921 -1.921 -0.975 -2.25 +0.34", "N5 1.899 0.045 0.967 -2.25 +0.42", "N6 -0.045 -1.900 0.967 -2.25 +0.43", "N7 -1.946 1.946 -1.085 -2.23 -1.80", "N8 0.184 1.928 1.052 -2.23 -1.59", "N9 -1.928 -0.184 1.052 -2.23 -1.58", "B10 -2.717 2.717 -0.054 +2.20 -0.25", "B11 -0.841 2.714 1.830 +2.20 -0.19", "B12 -2.713 0.842 1.830 +2.20 -0.19", "B13 -0.921 2.720 -1.850 +2.20 -0.26", "B14 -2.720 0.921 -1.850 +2.20 -0.26", "B15 2.777 -2.777 -0.009 +2.20 +0.30", "B16 0.955 2.716 0.032 +2.20 -0.16", "B17 2.769 -0.926 1.837 +2.20 +0.39", "B18 0.926 -2.768 1.837 +2.20 +0.39"]}, "references": {"Mg_B(-1)": "One Mg lies on a 4-fold site of B, with 4 N at 1.82 Å.", "Si_B(+1)": "One Si lies on a 4-fold site of B, with 4 N at 1.68 Å."}, "primitive_cell_Å": ["1.8049 -1.8049 0.0000", "-1.8049 0.0000 -1.8049", "1.8049 1.8049 0.0000"], "supercell_matrix": [[-3, 0, 3], [-3, 0, -3], [-3, -6, -3]], "nearest_image_Å": 10.8}, "run_times": ["r²SCAN relaxation in VASP, with core levels and a triplet's single point, 3 runs (216 atoms): 377 to 569 s each on 16 vCPUs (AMD EPYC, Intel Xeon).", "r²SCAN relaxation of the perfect cell in VASP, with core levels (216 atoms): 154 s on 16 vCPUs (AMD EPYC).", "r²SCAN single point in VASP, and its Bader charges in critic2, 4 runs (216 atoms): 130 to 182 s each on 16 vCPUs (AMD EPYC, Intel Xeon).", "r²SCAN single points without a core hole and with each, in VASP, from a semilocal warm-up, 4 runs (216 atoms): 181 to 753 s each on 16 vCPUs (AMD EPYC, Intel Xeon).", "HSE06 single point without a core hole, in VASP, from a semilocal warm-up, 4 runs (216 atoms): 344 to 667 s each on 16 vCPUs (AMD EPYC, Intel Xeon).", "HSE06 single point with a core hole, in VASP, from a semilocal warm-up, 6 runs (216 atoms): 319 to 978 s each on 16 vCPUs (AMD EPYC, Intel Xeon).", "PBEsol single points without a core hole and with each, in VASP, from a semilocal warm-up, 4 runs (216 atoms): 101 to 334 s each on 16 vCPUs (AMD EPYC, Intel Xeon).", "PBEsol single point without a core hole, in VASP, from a semilocal warm-up (216 atoms): 150 s on 16 vCPUs (AMD EPYC)."]}